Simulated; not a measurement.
{"formula": "MgIr2Ge", "space_group": "Cmcm", "property": "plasma frequency and Fermi velocity", "method": {"name": "r²SCAN", "program": "The DFT code and BoltzTraP2 26.3.1", "known_error": "In our tests on 28 metals, its plasma frequencies missed the measured ones by 13% in the median and were mostly too high, most of all in the magnets Fe and FeSn, at 1.7 and 2.6 times the measured."}, "notes": ["BoltzTraP2 interpolated the bands from 783 irreducible k-points. The sums over the Fermi surface are at 300 K, without spin–orbit coupling. The plasma frequency is Drude's, unscreened. All electrons are taken to have one mean free path λ, which isn't calculated. Correlations that make electrons heavier are left out."], "values": {"plasma_frequency_eV": 4.98, "rms_fermi_velocity_1e5_m_per_s": 4.52, "resistivity_times_mean_free_path_1e-16_ohm_m2": 11.0, "lowest_plasma_frequency_eV": 2.78, "highest_plasma_frequency_eV": 6.32, "resistivity_times_mean_free_path_along_best_axis_1e-16_ohm_m2": 7.6, "resistivity_times_mean_free_path_along_worst_axis_1e-16_ohm_m2": 21.4}, "structure": {"cell": {"a": 2.967, "b": 10.679, "c": 7.51}, "sites": [["Mg", "4c", 0, 0.0241, 0.25], ["Ir", "8f", 0, 0.3683, 0.0264], ["Ge", "4c", 0, 0.7587, 0.25]], "relaxed_in": "r²SCAN", "starting_structure": "a calculated one from the Alexandria database"}, "ground_state": {"method": "r²SCAN", "program": "dft", "energy_above_hull_meV_per_atom": 82, "magnetic_order": "none"}, "notes_on_the_results": {"notes": ["The plasma frequency is 6.32 eV along c, 5.17 along a and 2.78 along b, with a root mean square of 4.98. On their own k-mesh, these sums have 0.69 states per eV and atom at the Fermi level.", "The resistivity times λ is 7.60 × 10⁻¹⁶ Ω m² along c, 10.6 along a and 21.4 along b, with a harmonic mean of 11.0."]}, "run_times": {"this_property": ["r²SCAN single point with band energies (8 atoms, 432 k-points, bands at 134 k-points): 12 s on 4 vCPUs (AMD EPYC).", "r²SCAN single point with band energies, 4 runs (8 atoms, 432 k-points): from 7 s (bands at 327 k-points) to 14 s (bands at 320 k-points) on 16 vCPUs (AMD EPYC), summing to 42 s.", "BoltzTraP2, band interpolation and Boltzmann transport, 3 runs (8 atoms, 6 bands): from 8 s (327 irreducible k-points) to 10 s (783 irreducible k-points) on 4 vCPUs (Intel Xeon), summing to 27 s.", "Together these used 14 vCPU-minutes."]}}